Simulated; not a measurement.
{"material": "amorphous B₄₁Al₄₀Si₁₉ oxide", "family": "silicate glasses and oxynitrides", "design": {"base": "B", "second": "Si", "second_percent": 19, "third": "Al", "third_percent": 40, "fourth": null, "fourth_percent": 0, "nitrogen": 0}, "nominal_atomic_percent": {"Al": 15.41, "B": 15.8, "O": 61.46, "Si": 7.32}, "method": "One cell of this glass, which learned potentials quenched from the melt and DFT then relaxed. One cell's values scatter about the glass's. Springs kept the hot anions from pairing. So fast a quench leaves more disorder than a real glass has, and the composition may really crystallise or unmix. VASP then calculated the cells in r²SCAN+rVV10 at one k-point, without spin. A cell counts as relaxed if no force is over 0.15 eV/Å. A learned potential proposes how the ions follow a strain or a field, and directions in which it slides are pinned. That can leave one cell's modulus a fifth too high. The moduli are Voigt's averages, an upper bound. Neighbours are counted within 1.32 times the cation's usual distance to its three nearest anions, and their means are over the cations. The mean bond length averages each kind of bond's median. The formation energy is from the elements' crystals and molecules, whose runs had their own cutoff and k-meshes, with no correction. The electrons' responses are plain r²SCAN's. The spectrum is of independent electrons on a finer mesh, with the empty bands raised by HSE06's shift. Tauc's line is fitted where α is 30,000 to 200,000 per cm, and no gap is given where it ends well below the cells' lowest transitions. The index is at 633 nm, from ε∞ in a finite field, with that spectrum's dispersion.", "check_against_measurements": {"summary": "Against measurements on dense films and bulk glasses of oxides and oxynitrides, this method's mean error, and its root-mean-square error in a change, were: density 1% low and 5% (45 cases); Young's modulus 18% low and 21% (29 cases); index 1% high and 3% (34 cases); dielectric constant κ 3% low and 37% (76 cases); Tauc gap 13% low and 23% (31 cases, and 1 with no value). Over amorphous materials of all sorts, they were 1% high and 2% for 50 bond lengths, and 1% high and 13% for 53 coordination numbers. No formation energy or thermal conductivity was compared.", "properties": {"density": {"bar": "met", "least_change_taken_as_resolved": "12%"}, "Young's modulus": {"bar": "missed, with an error in a change of 21% (23% among films), against a bar of 11% and 64% for predicting no change", "least_change_taken_as_resolved": "26%"}, "refractive index": {"bar": "missed, with an error in a change of 4.1% among films, against a bar of 3.5% and 19% for predicting no change", "least_change_taken_as_resolved": "7%"}, "dielectric constant κ": {"bar": "missed, with an error in a change of 37% (45% among films), against a bar of 15% and 90% for predicting no change", "least_change_taken_as_resolved": "57%"}, "Tauc gap": {"bar": "missed, with an error in a change of 23%, against a bar of 9% and 39% for predicting no change", "least_change_taken_as_resolved": "26%"}, "mean bond length": {"bar": "missed, with an error in a change of 2.7% among films, against a bar of 2% and 22% for predicting no change", "least_change_taken_as_resolved": "4%"}, "mean coordination number": {"bar": "missed, with an error in a change of 13% (15% among films), against a bar of 10% and 69% for predicting no change", "least_change_taken_as_resolved": "17%"}}}, "atoms_in_the_cell": {"Al": 15, "B": 17, "O": 62, "Si": 7}, "density_g_per_cm3": 2.46, "youngs_modulus_gpa": 102.483, "mean_coordination": 3.795, "mean_bond_length_angstrom": 1.626, "formation_energy_ev_per_atom": -2.834, "static_dielectric_constant": 5.242, "refractive_index": 1.557, "tauc_gap_ev": 6.971, "bulk_modulus_gpa": 69.758, "shear_modulus_gpa": 40.825, "electronic_dielectric_constant": 2.394, "hse06_gap_between_levels_at_gamma_ev": 6.091, "failures": [], "structure_from_the_learned_potential": {"cubic_cell_side_angstrom": 10.612, "positions_angstrom": {"Al": [[3.903, 0.288, 7.509], [8.235, 6.822, 8.383], [5.375, 4.677, 8.338], [9.445, 1.498, 3.454], [4.061, 6.883, 2.84], [9.451, 9.553, 7.414], [4.708, 6.282, 5.917], [1.035, 0.528, 9.426], [7.914, 4.28, 7.483], [6.236, 1.315, 2.686], [2.176, 4.758, 1.636], [10.579, 2.425, 1.084], [10.371, 5.589, 5.906], [8.972, 2.005, 8.766], [10.23, 6.436, 0.554]], "B": [[4.653, 0.637, 0.378], [8.312, 4.647, 10.214], [10.126, 8.654, 9.596], [5.614, 2.258, 7.006], [8.218, 0.627, 10.425], [2.725, 9.208, 2.869], [5.004, 7.325, 10.555], [4.987, 0.817, 5.145], [4.167, 3.257, 0.027], [9.193, 1.675, 6.367], [0.915, 3.192, 9.222], [7.217, 3.955, 1.96], [0.737, 8.324, 6.019], [3.339, 9.632, 9.493], [1.235, 0.456, 1.76], [2.675, 7.955, 4.941], [8.019, 9.819, 3.21]], "O": [[9.641, 7.99, 8.477], [9.589, 1.54, 5.119], [6.271, 3.432, 7.352], [8.884, 2.865, 6.997], [2.363, 6.253, 8.818], [2.499, 8.54, 9.845], [2.866, 5.669, 2.863], [3.785, 8.568, 2.414], [7.5, 4.664, 3.107], [4.973, 7.061, 9.224], [1.438, 6.196, 0.555], [0.403, 3.636, 10.384], [5.923, 8.16, 0.486], [10.38, 9.961, 9.203], [5.913, 1.656, 5.81], [5.337, 7.655, 6.711], [1.985, 3.687, 8.525], [9.134, 0.685, 7.324], [4.497, 1.899, 0.075], [5.754, 6.552, 2.834], [3.983, 10.166, 10.604], [9.297, 2.997, 2.486], [7.147, 8.274, 8.585], [9.276, 1.495, 0.128], [3.762, 7.172, 4.706], [5.081, 0.792, 3.806], [8.933, 5.901, 9.979], [4.839, 4.087, 9.818], [9.016, 5.659, 7.056], [9.07, 9.271, 3.853], [9.84, 5.722, 2.06], [2.014, 7.836, 6.127], [0.34, 9.47, 6.501], [2.176, 10.239, 2.15], [2.103, 8.814, 4.042], [7.029, 9.077, 2.657], [5.973, 5.382, 5.179], [3.921, 6.77, 0.584], [3.966, 5.118, 7.184], [4.637, 1.82, 7.819], [6.879, 5.59, 8.245], [7.57, 0.988, 9.316], [8.322, 8.765, 6.29], [10.287, 8.142, 0.195], [1.268, 1.067, 0.496], [8.436, 3.72, 9.199], [7.647, 4.448, 0.74], [10.123, 4.639, 4.5], [5.728, 0.249, 1.272], [7.986, 6.883, 4.369], [7.914, 0.606, 3.099], [0.879, 3.73, 2.262], [2.56, 0.034, 8.686], [0.181, 0.981, 2.468], [10.387, 7.413, 5.376], [4.055, 0.088, 5.81], [3.169, 3.657, 0.803], [4.53, 9.442, 8.416], [6.474, 2.84, 2.017], [7.97, 10.045, 0.484], [1.307, 5.255, 6.58], [0.328, 2.003, 8.708]], "Si": [[2.552, 6.972, 10.232], [8.848, 8.074, 4.97], [5.614, 8.17, 8.166], [6.618, 9.433, 1.131], [6.768, 5.893, 3.866], [10.117, 4.41, 2.935], [2.358, 5.067, 7.742]]}}, "structure_relaxed_by_dft": {"cubic_cell_side_angstrom": 10.626, "positions_angstrom": {"Al": [[3.905, 0.268, 7.533], [8.242, 6.827, 8.406], [5.368, 4.708, 8.353], [9.448, 1.513, 3.447], [4.079, 6.877, 2.808], [9.48, 9.573, 7.437], [4.709, 6.292, 5.906], [1.028, 0.545, 9.423], [7.902, 4.284, 7.489], [6.267, 1.288, 2.696], [2.172, 4.744, 1.612], [10.569, 2.437, 1.081], [10.368, 5.599, 5.926], [8.978, 2.024, 8.775], [10.243, 6.442, 0.559]], "B": [[4.69, 0.667, 0.388], [8.319, 4.645, 10.232], [10.133, 8.67, 9.626], [5.604, 2.259, 7.028], [8.22, 0.635, 10.419], [2.706, 9.196, 2.847], [5.018, 7.324, 10.564], [5.007, 0.79, 5.163], [4.152, 3.267, 0.006], [9.195, 1.678, 6.372], [0.899, 3.227, 9.251], [7.244, 3.945, 1.985], [0.766, 8.321, 6.061], [3.338, 9.659, 9.535], [1.213, 0.453, 1.747], [2.684, 7.945, 4.927], [8.071, 9.81, 3.193]], "O": [[9.636, 8.009, 8.503], [9.568, 1.54, 5.113], [6.252, 3.446, 7.371], [8.867, 2.869, 6.997], [2.363, 6.292, 8.83], [2.516, 8.559, 9.901], [2.924, 5.628, 2.823], [3.777, 8.564, 2.394], [7.532, 4.695, 3.109], [4.977, 7.06, 9.231], [1.437, 6.195, 0.555], [0.36, 3.668, 10.408], [5.925, 8.179, 0.47], [10.39, 9.982, 9.231], [5.916, 1.659, 5.828], [5.304, 7.669, 6.717], [1.976, 3.725, 8.565], [9.176, 0.692, 7.342], [4.6, 1.948, 0.129], [5.78, 6.576, 2.821], [3.969, 10.246, 10.625], [9.299, 3.011, 2.485], [7.148, 8.275, 8.579], [9.266, 1.518, 0.124], [3.766, 7.154, 4.675], [5.135, 0.73, 3.823], [8.93, 5.915, 10.01], [4.805, 4.128, 9.823], [9.011, 5.671, 7.07], [9.122, 9.27, 3.851], [9.86, 5.735, 2.068], [2.045, 7.828, 6.126], [0.379, 9.456, 6.574], [2.123, 10.208, 2.121], [2.097, 8.808, 4.035], [7.099, 9.058, 2.621], [5.995, 5.407, 5.181], [3.936, 6.763, 0.587], [3.96, 5.144, 7.19], [4.63, 1.806, 7.844], [6.884, 5.599, 8.268], [7.572, 1.005, 9.306], [8.36, 8.805, 6.293], [10.302, 8.147, 0.208], [1.243, 1.078, 0.484], [8.448, 3.736, 9.197], [7.662, 4.404, 0.742], [10.136, 4.651, 4.512], [5.766, 0.235, 1.272], [8.011, 6.901, 4.382], [7.947, 0.586, 3.076], [0.875, 3.733, 2.268], [2.55, 0.029, 8.697], [0.171, 0.997, 2.464], [10.41, 7.418, 5.405], [4.066, 0.072, 5.836], [3.084, 3.616, 0.724], [4.539, 9.455, 8.454], [6.494, 2.837, 2.089], [7.992, 10.041, 0.435], [1.284, 5.273, 6.614], [0.322, 2.03, 8.728]], "Si": [[2.557, 6.984, 10.259], [8.883, 8.089, 4.984], [5.609, 8.177, 8.171], [6.651, 9.434, 1.112], [6.791, 5.92, 3.864], [10.132, 4.42, 2.944], [2.357, 5.094, 7.762]]}}, "run_times": ["melt and quench on the learned potential PET-MAD-S 1.6 (with VASP's single points, to correct its pressure), 6 runs (99 to 101 atoms): 6,199 to 8,592 s each on 4 vCPUs (AMD EPYC).", "r²SCAN+rVV10 relaxation in VASP, 6 runs (99 to 101 atoms): 254 to 431 s each on 16 vCPUs (AMD EPYC, Intel Xeon).", "r²SCAN response to a field in VASP, 4 runs (99 to 101 atoms): 436 to 1,701 s each on 16 vCPUs (AMD EPYC, Intel Xeon).", "r²SCAN+rVV10 force constants in VASP, 4 runs (99 to 101 atoms): 443 to 1,236 s each on 16 vCPUs (AMD EPYC, Intel Xeon).", "r²SCAN+rVV10 elastic constants in VASP, 6 runs (99 to 101 atoms): 552 to 971 s each on 16 vCPUs (AMD EPYC, Intel Xeon).", "HSE06 levels in VASP, 4 runs (99 to 101 atoms): 74 to 173 s each on 16 vCPUs (AMD EPYC, Intel Xeon).", "r²SCAN optical spectrum in VASP, 4 runs (99 to 101 atoms): 297 to 884 s each on 16 vCPUs (AMD EPYC, Intel Xeon).", "r²SCAN response to a field in VASP (again, by damped steps, as the Born charges had missed their sum rule) (101 atoms): 1,080 s on 16 vCPUs (Intel Xeon)."]}